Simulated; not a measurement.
{"formula": "SrCaCuO3", "space_group": "Imm2", "property": "band gap", "method": {"name": "HSE06, without phonons or spin–orbit coupling", "program": "dft", "known_error": "In our tests on nine magnetic oxides of copper, HSE06's gap was always wider than the measured one, by 1.4 eV on average."}, "notes": ["Whether the gap is direct is judged in the zone of the magnetic cell, which is twice as large as the crystal's primitive cell and folds its bands.", "Excitations within a partly filled d shell can absorb light far below this gap.", "The remaining notes are on the crystal's structure and ground state.", "r²SCAN can choose the wrong magnetic order, or give one to a crystal that really has none."], "values": {"band_gap_eV": 3.22, "gap_type": "indirect", "least_direct_gap_eV": 3.53, "sizes_of_the_largest_moments_within_atomic_spheres_μB": {"Cu": 0.64}}, "structure": {"cell": {"a": 3.383, "b": 3.858, "c": 12.383}, "sites": [["Sr", "2a", 0, 0, 0], ["Ca", "2a", 0, 0, 0.2963], ["Cu", "2a", 0, 0, 0.6493], ["O", "2a", 0, 0, 0.4892], ["O", "2a", 0, 0, 0.8042], ["O", "2b", 0, 0.5, 0.6551]], "relaxed_in": "r²SCAN", "starting_structure": "a calculated one from the Materials Project"}, "ground_state": {"method": "r²SCAN", "program": "dft", "energy_above_hull_meV_per_atom": 20, "band_gap_eV": 1.13, "magnetic_order": "antiferromagnetic"}, "run_times": {"this_property": ["HSE06 single point with band energies (12 atoms, 48 k-points, bands at 8 k-points, spin-polarised): 39 s on 16 vCPUs (AMD EPYC)."]}}